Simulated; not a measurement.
{"formula": "CaLaMgAl2Si3O12(OH)", "space_group": "P2_1/m", "property": "infrared spectrum", "method": {"name": "r²SCAN, from the harmonic vibrations at Γ and the Born charges", "program": "dft", "known_error": "In our tests of r²SCAN on 200 measured infrared and Raman lines of 41 crystals, half of the frequencies were within 1.6% and nine in ten within 7%, soft ones worst, but no intensity was compared with a measurement."}, "notes": ["By symmetry, the optical modes are 37Ag + 23Bg, seen in Raman spectra alone; and 28Au + 41Bu, seen in infrared spectra alone.", "Only a few kinds of bond are examined in naming a mode's motion, so it may also stretch others.", "The lines are at their harmonic, transverse frequencies. Stability away from Γ wasn't calculated. Intensities are areas, averaged over directions and for a mole of the formula as it's written. A relative one has the largest as 100, and is null where symmetry forbids the line. Brackets give the direction of the field that is absorbed. Only the main shares of the kinetic energy are given.", "Harmonic stretches of bonds to H lie several per cent above the real ones.", "The remaining notes are on the crystal's structure and ground state.", "The gap in r²SCAN is typically 20 to 30% too narrow, by our tests."], "caution": "Some of these results are doubtful; see the notes after them.", "values": {"infrared_active_lines": 69, "strongest_line_cm-1": 3302, "its_intensity_km_per_mol": 1488, "total_intensity_km_per_mol": 17614, "highest_polar_longitudinal_frequency_cm-1": 3318, "lines": [{"frequency_cm-1": 53, "symmetry": "Au (∥ b)", "relative_intensity": 7, "raman_active": false, "kinetic_energy": "La 58%, O 27%"}, {"frequency_cm-1": 89, "symmetry": "Bg", "relative_intensity": null, "raman_active": true, "kinetic_energy": "La 78%, O 18%"}, {"frequency_cm-1": 112, "symmetry": "Ag", "relative_intensity": null, "raman_active": true, "kinetic_energy": "La 40%, O 32%, Ca 19%"}, {"frequency_cm-1": 113, "symmetry": "Au (∥ b)", "relative_intensity": 15, "raman_active": false, "kinetic_energy": "O 57%, Ca 26%"}, {"frequency_cm-1": 118, "symmetry": "Bu (⊥ b)", "relative_intensity": 8, "raman_active": false, "kinetic_energy": "La 60%, O 16%"}, {"frequency_cm-1": 121, "symmetry": "Ag", "relative_intensity": null, "raman_active": true, "kinetic_energy": "La 81%"}, {"frequency_cm-1": 125, "symmetry": "Ag", "relative_intensity": null, "raman_active": true, "kinetic_energy": "La 49%, O 25%, Ca 24%"}, {"frequency_cm-1": 130, "symmetry": "Bu (⊥ b)", "relative_intensity": 9, "raman_active": false, "kinetic_energy": "Ca 60%, O 17%"}, {"frequency_cm-1": 131, "symmetry": "Bg", "relative_intensity": null, "raman_active": true, "kinetic_energy": "Ca 57%, O 38%"}, {"frequency_cm-1": 152, "symmetry": "Ag", "relative_intensity": null, "raman_active": true, "kinetic_energy": "O 40%, Ca 37%"}, {"frequency_cm-1": 158, "symmetry": "Bu (⊥ b)", "relative_intensity": 5, "raman_active": false, "kinetic_energy": "O 42%, La 30%, Al 17%"}, {"frequency_cm-1": 161, "symmetry": "Au (∥ b)", "relative_intensity": 1, "raman_active": false, "kinetic_energy": "O 55%, Al 32%"}, {"frequency_cm-1": 165, "symmetry": "Bg", "relative_intensity": null, "raman_active": true, "kinetic_energy": "O 66%"}, {"frequency_cm-1": 171, "symmetry": "Bu (⊥ b)", "relative_intensity": 10, "raman_active": false, "kinetic_energy": "O 56%, La 22%"}, {"frequency_cm-1": 174, "symmetry": "Au (∥ b)", "relative_intensity": 0, "raman_active": false, "kinetic_energy": "O 48%, Ca 22%, Mg 15%"}, {"frequency_cm-1": 181, "symmetry": "Bg", "relative_intensity": null, "raman_active": true, "kinetic_energy": "O 49%, Mg 25%, Si 20%"}, {"frequency_cm-1": 185, "symmetry": "Ag", "relative_intensity": null, "raman_active": true, "kinetic_energy": "O 52%, Si 18%, La 15%"}, {"frequency_cm-1": 192, "symmetry": "Au (∥ b)", "relative_intensity": 2, "raman_active": false, "kinetic_energy": "O 70%"}, {"frequency_cm-1": 195, "symmetry": "Bu (⊥ b)", "relative_intensity": 6, "raman_active": false, "kinetic_energy": "O 41%, Al 22%, Ca 16%"}, {"frequency_cm-1": 200, "symmetry": "Bg", "relative_intensity": null, "raman_active": true, "kinetic_energy": "O 77%, Si 15%"}, {"frequency_cm-1": 216, "symmetry": "Ag", "relative_intensity": null, "raman_active": true, "kinetic_energy": "O 62%, Si 26%"}, {"frequency_cm-1": 228, "symmetry": "Bg", "relative_intensity": null, "raman_active": true, "kinetic_energy": "O 82%"}, {"frequency_cm-1": 229, "symmetry": "Au (∥ b)", "relative_intensity": 6, "raman_active": false, "kinetic_energy": "O 78%"}, {"frequency_cm-1": 231, "symmetry": "Ag", "relative_intensity": null, "raman_active": true, "kinetic_energy": "O 53%, Ca 23%, Si 20%"}, {"frequency_cm-1": 235, "symmetry": "Au (∥ b)", "relative_intensity": 0, "raman_active": false, "kinetic_energy": "Al 41%, O 27%, Ca 15%"}, {"frequency_cm-1": 243, "symmetry": "Bu (⊥ b)", "relative_intensity": 5, "raman_active": false, "kinetic_energy": "O 55%, Si 28%"}, {"frequency_cm-1": 255, "symmetry": "Bu (⊥ b)", "relative_intensity": 7, "raman_active": false, "kinetic_energy": "Ca 64%, O 24%"}, {"frequency_cm-1": 266, "symmetry": "Au (∥ b)", "relative_intensity": 10, "raman_active": false, "kinetic_energy": "O 52%, Mg 26%"}, {"frequency_cm-1": 269, "symmetry": "Ag", "relative_intensity": null, "raman_active": true, "kinetic_energy": "O 40%, Mg 28%"}, {"frequency_cm-1": 272, "symmetry": "Bu (⊥ b)", "relative_intensity": 11, "raman_active": false, "kinetic_energy": "Mg 65%"}, {"frequency_cm-1": 281, "symmetry": "Ag", "relative_intensity": null, "raman_active": true, "kinetic_energy": "O 62%, Si 19%"}, {"frequency_cm-1": 282, "symmetry": "Bg", "relative_intensity": null, "raman_active": true, "kinetic_energy": "O 55%, Mg 31%"}, {"frequency_cm-1": 283, "symmetry": "Au (∥ b)", "relative_intensity": 4, "raman_active": false, "kinetic_energy": "Al 72%, O 21%"}, {"frequency_cm-1": 288, "symmetry": "Bu (⊥ b)", "relative_intensity": 10, "raman_active": false, "kinetic_energy": "O 50%, Mg 19%, Si 18%"}, {"frequency_cm-1": 290, "symmetry": "Ag", "relative_intensity": null, "raman_active": true, "kinetic_energy": "O 56%, Ca 31%"}, {"frequency_cm-1": 293, "symmetry": "Bu (⊥ b)", "relative_intensity": 1, "raman_active": false, "kinetic_energy": "O 67%, Si 18%"}, {"frequency_cm-1": 293, "symmetry": "Bg", "relative_intensity": null, "raman_active": true, "kinetic_energy": "O 82%"}, {"frequency_cm-1": 301, "symmetry": "Ag", "relative_intensity": null, "raman_active": true, "kinetic_energy": "O 54%, Ca 20%, Mg 18%"}, {"frequency_cm-1": 303, "symmetry": "Au (∥ b)", "relative_intensity": 6, "raman_active": false, "kinetic_energy": "Al 52%, O 45%"}, {"frequency_cm-1": 312, "symmetry": "Bg", "relative_intensity": null, "raman_active": true, "kinetic_energy": "O 86%"}, {"frequency_cm-1": 314, "symmetry": "Bu (⊥ b)", "relative_intensity": 2, "raman_active": false, "kinetic_energy": "O 60%, Al 25%"}, {"frequency_cm-1": 317, "symmetry": "Au (∥ b)", "relative_intensity": 0, "raman_active": false, "kinetic_energy": "O 89%", "motion": "turns SiO₄ groups"}, {"frequency_cm-1": 317, "symmetry": "Ag", "relative_intensity": null, "raman_active": true, "kinetic_energy": "O 75%, Si 15%"}, {"frequency_cm-1": 323, "symmetry": "Bg", "relative_intensity": null, "raman_active": true, "kinetic_energy": "O 70%, Mg 19%"}, {"frequency_cm-1": 328, "symmetry": "Au (∥ b)", "relative_intensity": 2, "raman_active": false, "kinetic_energy": "Al 45%, O 43%"}, {"frequency_cm-1": 330, "symmetry": "Bu (⊥ b)", "relative_intensity": 5, "raman_active": false, "kinetic_energy": "O 74%"}, {"frequency_cm-1": 339, "symmetry": "Au (∥ b)", "relative_intensity": 0, "raman_active": false, "kinetic_energy": "O 74%, Al 17%"}, {"frequency_cm-1": 340, "symmetry": "Ag", "relative_intensity": null, "raman_active": true, "kinetic_energy": "O 59%, Mg 27%"}, {"frequency_cm-1": 342, "symmetry": "Bg", "relative_intensity": null, "raman_active": true, "kinetic_energy": "O 88%"}, {"frequency_cm-1": 347, "symmetry": "Au (∥ b)", "relative_intensity": 5, "raman_active": false, "kinetic_energy": "Al 43%, O 42%"}, {"frequency_cm-1": 355, "symmetry": "Au (∥ b)", "relative_intensity": 41, "raman_active": false, "kinetic_energy": "O 58%, Al 27%"}, {"frequency_cm-1": 357, "symmetry": "Bu (⊥ b)", "relative_intensity": 13, "raman_active": false, "kinetic_energy": "O 70%, Al 19%"}, {"frequency_cm-1": 365, "symmetry": "Bu (⊥ b)", "relative_intensity": 31, "raman_active": false, "kinetic_energy": "O 74%, Al 20%"}, {"frequency_cm-1": 367, "symmetry": "Ag", "relative_intensity": null, "raman_active": true, "kinetic_energy": "O 74%"}, {"frequency_cm-1": 369, "symmetry": "Au (∥ b)", "relative_intensity": 9, "raman_active": false, "kinetic_energy": "Al 48%, O 35%, Si 15%"}, {"frequency_cm-1": 384, "symmetry": "Bu (⊥ b)", "relative_intensity": 16, "raman_active": false, "kinetic_energy": "O 68%, Si 18%"}, {"frequency_cm-1": 385, "symmetry": "Ag", "relative_intensity": null, "raman_active": true, "kinetic_energy": "O 70%, Si 19%"}, {"frequency_cm-1": 388, "symmetry": "Bg", "relative_intensity": null, "raman_active": true, "kinetic_energy": "O 96%"}, {"frequency_cm-1": 405, "symmetry": "Bu (⊥ b)", "relative_intensity": 16, "raman_active": false, "kinetic_energy": "O 63%, Al 17%"}, {"frequency_cm-1": 405, "symmetry": "Au (∥ b)", "relative_intensity": 2, "raman_active": false, "kinetic_energy": "O 84%", "motion": "bends Si₂O₇ groups"}, {"frequency_cm-1": 405, "symmetry": "Bg", "relative_intensity": null, "raman_active": true, "kinetic_energy": "O 95%"}, {"frequency_cm-1": 413, "symmetry": "Au (∥ b)", "relative_intensity": 0, "raman_active": false, "kinetic_energy": "O 71%, Al 17%", "motion": "bends Si₂O₇ groups"}, {"frequency_cm-1": 414, "symmetry": "Bu (⊥ b)", "relative_intensity": 12, "raman_active": false, "kinetic_energy": "O 84%"}, {"frequency_cm-1": 417, "symmetry": "Bg", "relative_intensity": null, "raman_active": true, "kinetic_energy": "O 96%", "motion": "bends Si₂O₇ groups"}, {"frequency_cm-1": 418, "symmetry": "Ag", "relative_intensity": null, "raman_active": true, "kinetic_energy": "O 89%", "motion": "bends Si₂O₇ groups"}, {"frequency_cm-1": 434, "symmetry": "Ag", "relative_intensity": null, "raman_active": true, "kinetic_energy": "O 82%"}, {"frequency_cm-1": 438, "symmetry": "Bu (⊥ b)", "relative_intensity": 32, "raman_active": false, "kinetic_energy": "O 60%, Al 27%"}, {"frequency_cm-1": 451, "symmetry": "Ag", "relative_intensity": null, "raman_active": true, "kinetic_energy": "O 73%, Si 23%"}, {"frequency_cm-1": 455, "symmetry": "Bu (⊥ b)", "relative_intensity": 47, "raman_active": false, "kinetic_energy": "O 68%, Si 21%", "motion": "bends Si₂O₇ groups"}, {"frequency_cm-1": 463, "symmetry": "Bg", "relative_intensity": null, "raman_active": true, "kinetic_energy": "O 84%"}, {"frequency_cm-1": 467, "symmetry": "Ag", "relative_intensity": null, "raman_active": true, "kinetic_energy": "O 74%, Mg 18%"}, {"frequency_cm-1": 481, "symmetry": "Bu (⊥ b)", "relative_intensity": 8, "raman_active": false, "kinetic_energy": "O 43%, Al 32%, Mg 16%"}, {"frequency_cm-1": 493, "symmetry": "Au (∥ b)", "relative_intensity": 0, "raman_active": false, "kinetic_energy": "O 73%, Al 23%", "motion": "stretches Al–O"}, {"frequency_cm-1": 494, "symmetry": "Bu (⊥ b)", "relative_intensity": 56, "raman_active": false, "kinetic_energy": "O 63%, Si 20%"}, {"frequency_cm-1": 499, "symmetry": "Ag", "relative_intensity": null, "raman_active": true, "kinetic_energy": "O 79%, Si 17%", "motion": "bends Si₂O₇ groups"}, {"frequency_cm-1": 500, "symmetry": "Bg", "relative_intensity": null, "raman_active": true, "kinetic_energy": "O 76%, Si 23%", "motion": "bends Si₂O₇ groups"}, {"frequency_cm-1": 503, "symmetry": "Ag", "relative_intensity": null, "raman_active": true, "kinetic_energy": "O 83%"}, {"frequency_cm-1": 509, "symmetry": "Bu (⊥ b)", "relative_intensity": 31, "raman_active": false, "kinetic_energy": "O 47%, Mg 20%, Al 17%"}, {"frequency_cm-1": 515, "symmetry": "Ag", "relative_intensity": null, "raman_active": true, "kinetic_energy": "O 81%, Si 16%"}, {"frequency_cm-1": 526, "symmetry": "Bu (⊥ b)", "relative_intensity": 0, "raman_active": false, "kinetic_energy": "O 45%, Al 37%"}, {"frequency_cm-1": 530, "symmetry": "Bu (⊥ b)", "relative_intensity": 2, "raman_active": false, "kinetic_energy": "O 71%", "motion": "bends Si₂O₇ groups"}, {"frequency_cm-1": 531, "symmetry": "Au (∥ b)", "relative_intensity": 1, "raman_active": false, "kinetic_energy": "O 63%, Si 21%", "motion": "bends Si₂O₇ groups"}, {"frequency_cm-1": 543, "symmetry": "Au (∥ b)", "relative_intensity": 36, "raman_active": false, "kinetic_energy": "O 61%, Al 32%", "motion": "stretches Al–O"}, {"frequency_cm-1": 556, "symmetry": "Bg", "relative_intensity": null, "raman_active": true, "kinetic_energy": "O 80%, Si 16%", "motion": "bends Si₂O₇ groups"}, {"frequency_cm-1": 562, "symmetry": "Ag", "relative_intensity": null, "raman_active": true, "kinetic_energy": "O 78%, Si 20%"}, {"frequency_cm-1": 577, "symmetry": "Ag", "relative_intensity": null, "raman_active": true, "kinetic_energy": "O 86%", "motion": "bends Si₂O₇ groups"}, {"frequency_cm-1": 580, "symmetry": "Au (∥ b)", "relative_intensity": 10, "raman_active": false, "kinetic_energy": "O 88%", "motion": "bends SiO₄ groups"}, {"frequency_cm-1": 582, "symmetry": "Bu (⊥ b)", "relative_intensity": 11, "raman_active": false, "kinetic_energy": "O 76%"}, {"frequency_cm-1": 583, "symmetry": "Ag", "relative_intensity": null, "raman_active": true, "kinetic_energy": "O 76%, Si 22%", "motion": "bends SiO₄ groups"}, {"frequency_cm-1": 589, "symmetry": "Bu (⊥ b)", "relative_intensity": 24, "raman_active": false, "kinetic_energy": "O 54%, Al 28%"}, {"frequency_cm-1": 599, "symmetry": "Bg", "relative_intensity": null, "raman_active": true, "kinetic_energy": "O 85%"}, {"frequency_cm-1": 604, "symmetry": "Ag", "relative_intensity": null, "raman_active": true, "kinetic_energy": "O 78%"}, {"frequency_cm-1": 612, "symmetry": "Bu (⊥ b)", "relative_intensity": 1, "raman_active": false, "kinetic_energy": "O 53%, Al 35%"}, {"frequency_cm-1": 618, "symmetry": "Bg", "relative_intensity": null, "raman_active": true, "kinetic_energy": "O 93%", "motion": "stretches Al–O"}, {"frequency_cm-1": 630, "symmetry": "Au (∥ b)", "relative_intensity": 8, "raman_active": false, "kinetic_energy": "O 53%, Al 28%, Si 19%", "motion": "bends Si₂O₇ groups"}, {"frequency_cm-1": 630, "symmetry": "Bu (⊥ b)", "relative_intensity": 20, "raman_active": false, "kinetic_energy": "O 48%, Al 44%", "motion": "stretches Al–O"}, {"frequency_cm-1": 660, "symmetry": "Bu (⊥ b)", "relative_intensity": 18, "raman_active": false, "kinetic_energy": "Al 52%, O 44%", "motion": "stretches Al–O"}, {"frequency_cm-1": 665, "symmetry": "Au (∥ b)", "relative_intensity": 23, "raman_active": false, "kinetic_energy": "O 69%, Al 31%", "motion": "stretches Al–O"}, {"frequency_cm-1": 681, "symmetry": "Ag", "relative_intensity": null, "raman_active": true, "kinetic_energy": "O 54%, Si 45%", "motion": "stretches Si–O symmetrically"}, {"frequency_cm-1": 683, "symmetry": "Bu (⊥ b)", "relative_intensity": 1, "raman_active": false, "kinetic_energy": "Si 53%, O 33%", "motion": "stretches Si–O symmetrically"}, {"frequency_cm-1": 722, "symmetry": "Bu (⊥ b)", "relative_intensity": 10, "raman_active": false, "kinetic_energy": "Al 51%, O 44%", "motion": "stretches Al–O"}, {"frequency_cm-1": 844, "symmetry": "Ag", "relative_intensity": null, "raman_active": true, "kinetic_energy": "O 77%, Si 22%", "motion": "stretches Si–O"}, {"frequency_cm-1": 850, "symmetry": "Bu (⊥ b)", "relative_intensity": 3, "raman_active": false, "kinetic_energy": "O 76%, Si 23%", "motion": "stretches Si–O"}, {"frequency_cm-1": 872, "symmetry": "Ag", "relative_intensity": null, "raman_active": true, "kinetic_energy": "O 98%", "motion": "stretches Si–O symmetrically"}, {"frequency_cm-1": 881, "symmetry": "Bu (⊥ b)", "relative_intensity": 20, "raman_active": false, "kinetic_energy": "O 89%", "motion": "stretches Si–O"}, {"frequency_cm-1": 891, "symmetry": "Bu (⊥ b)", "relative_intensity": 47, "raman_active": false, "kinetic_energy": "O 72%, Si 23%", "motion": "stretches Si–O"}, {"frequency_cm-1": 900, "symmetry": "Au (∥ b)", "relative_intensity": 6, "raman_active": false, "kinetic_energy": "O 57%, Si 42%", "motion": "stretches Si–O antisymmetrically"}, {"frequency_cm-1": 904, "symmetry": "Bg", "relative_intensity": null, "raman_active": true, "kinetic_energy": "O 58%, Si 42%", "motion": "stretches Si–O antisymmetrically"}, {"frequency_cm-1": 908, "symmetry": "Au (∥ b)", "relative_intensity": 80, "raman_active": false, "kinetic_energy": "O 56%, Si 43%", "motion": "stretches Si–O antisymmetrically"}, {"frequency_cm-1": 913, "symmetry": "Bg", "relative_intensity": null, "raman_active": true, "kinetic_energy": "O 57%, Si 42%", "motion": "stretches Si–O antisymmetrically"}, {"frequency_cm-1": 916, "symmetry": "Ag", "relative_intensity": null, "raman_active": true, "kinetic_energy": "O 71%, Si 29%", "motion": "stretches Si–O"}, {"frequency_cm-1": 918, "symmetry": "Bu (⊥ b)", "relative_intensity": 80, "raman_active": false, "kinetic_energy": "O 73%, Si 26%", "motion": "stretches Si–O"}, {"frequency_cm-1": 923, "symmetry": "Au (∥ b)", "relative_intensity": 57, "raman_active": false, "kinetic_energy": "O 61%, Si 38%", "motion": "stretches Si–O antisymmetrically"}, {"frequency_cm-1": 931, "symmetry": "Ag", "relative_intensity": null, "raman_active": true, "kinetic_energy": "O 68%, Si 32%", "motion": "stretches Si–O antisymmetrically"}, {"frequency_cm-1": 932, "symmetry": "Bg", "relative_intensity": null, "raman_active": true, "kinetic_energy": "O 63%, Si 37%", "motion": "stretches Si–O antisymmetrically"}, {"frequency_cm-1": 942, "symmetry": "Bu (⊥ b)", "relative_intensity": 6, "raman_active": false, "kinetic_energy": "O 56%, Si 29%", "motion": "stretches Si–O"}, {"frequency_cm-1": 965, "symmetry": "Ag", "relative_intensity": null, "raman_active": true, "kinetic_energy": "O 52%, H 31%, Si 16%", "motion": "stretches Si–O"}, {"frequency_cm-1": 969, "symmetry": "Ag", "relative_intensity": null, "raman_active": true, "kinetic_energy": "H 56%, O 32%", "motion": "turns OH groups"}, {"frequency_cm-1": 978, "symmetry": "Bu (⊥ b)", "relative_intensity": 62, "raman_active": false, "kinetic_energy": "H 65%, O 24%", "motion": "turns OH groups"}, {"frequency_cm-1": 1000, "symmetry": "Ag", "relative_intensity": null, "raman_active": true, "kinetic_energy": "O 60%, Si 39%", "motion": "stretches Si–O antisymmetrically"}, {"frequency_cm-1": 1001, "symmetry": "Bu (⊥ b)", "relative_intensity": 17, "raman_active": false, "kinetic_energy": "O 62%, Si 37%", "motion": "stretches Si–O antisymmetrically"}, {"frequency_cm-1": 1044, "symmetry": "Bu (⊥ b)", "relative_intensity": 10, "raman_active": false, "kinetic_energy": "O 58%, Si 31%", "motion": "stretches Si–O antisymmetrically"}, {"frequency_cm-1": 1054, "symmetry": "Ag", "relative_intensity": null, "raman_active": true, "kinetic_energy": "O 62%, Si 30%", "motion": "stretches Si–O antisymmetrically"}, {"frequency_cm-1": 1074, "symmetry": "Bu (⊥ b)", "relative_intensity": 61, "raman_active": false, "kinetic_energy": "O 79%, Si 20%", "motion": "stretches Si–O antisymmetrically"}, {"frequency_cm-1": 1076, "symmetry": "Ag", "relative_intensity": null, "raman_active": true, "kinetic_energy": "O 74%, Si 26%", "motion": "stretches Si–O antisymmetrically"}, {"frequency_cm-1": 1113, "symmetry": "Bg", "relative_intensity": null, "raman_active": true, "kinetic_energy": "H 93%", "motion": "turns OH groups"}, {"frequency_cm-1": 1119, "symmetry": "Au (∥ b)", "relative_intensity": 14, "raman_active": false, "kinetic_energy": "H 92%", "motion": "turns OH groups"}, {"frequency_cm-1": 3302, "symmetry": "Bu (⊥ b)", "relative_intensity": 100, "raman_active": false, "kinetic_energy": "H 94%", "motion": "stretches O–H"}, {"frequency_cm-1": 3314, "symmetry": "Ag", "relative_intensity": null, "raman_active": true, "kinetic_energy": "H 94%", "motion": "stretches O–H"}]}, "structure": {"cell": {"a": 8.921, "b": 5.667, "c": 10.113, "beta": 114.45}, "sites": [["Ca", "2e", 0.2368, 0.25, 0.348], ["La", "2e", 0.4071, 0.25, 0.0741], ["Mg", "2e", 0.2922, 0.25, 0.711], ["Al", "2a", 0, 0, 0], ["Al", "2c", 0, 0, 0.5], ["H", "2e", 0.0552, 0.25, 0.8183], ["Si", "2e", 0.6643, 0.25, 0.4612], ["Si", "2e", 0.6846, 0.25, 0.7821], ["Si", "2e", 0.8178, 0.25, 0.1815], ["O", "2e", 0.0465, 0.25, 0.6253], ["O", "2e", 0.079, 0.25, 0.9226], ["O", "2e", 0.4884, 0.25, 0.3259], ["O", "2e", 0.535, 0.25, 0.8295], ["O", "2e", 0.6233, 0.25, 0.6058], ["O", "2e", 0.9367, 0.25, 0.0926], ["O", "2e", 0.9565, 0.25, 0.3519], ["O", "4f", 0.2058, 0.5114, 0.1567], ["O", "4f", 0.2347, 0.5071, 0.5352], ["O", "4f", 0.3058, 0.5246, 0.8588]], "relaxed_in": "r²SCAN", "starting_structure": "a calculated one from the Materials Project"}, "ground_state": {"method": "r²SCAN", "program": "dft", "energy_above_hull_meV_per_atom": 0, "magnetic_order": "none"}, "notes_on_the_results": {"notes": ["The second strongest line, at 918 cm⁻¹, is 80% as strong as the strongest, so a small error could make them change places.", "The Born charges, as means over directions and each element's atoms, are 2.50 for Ca, 4.06 for La, 2.11 for Mg, 3.01 for Al, 0.66 for H, 3.22 for Si and −1.93 for O. A line's dipole needn't follow from the mean Born charges, since their principal values run from 0.38 to 1.20 for H and from −3.24 to −1.24 for O."]}, "run_times": {"this_property": ["r²SCAN DFPT Γ-point phonons, permittivity and Born charges with their ground state (44 atoms, 24 k-points, further k-points of its own for the field's response): 2.4 min on 16 vCPUs (Intel Xeon)."]}}